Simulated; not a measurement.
{"formula": "KPtO3", "space_group": "R-3", "property": "magnetic ground state among collinear orders", "method": {"name": "r²SCAN", "program": "dft", "known_error": "On oxides and halides that come out as metals without a U in our tests, it told rightly whether a magnet has a net moment or is an antiferromagnet in 25 of 44, and gave moments to 32 of 38 that have no magnetic order. Its competing phases and elements may have used any of our builds. Put on one zero, their energies agreed within 0.13 meV per atom in nine of ten, but about one magnetic run in fifty ended in another state."}, "notes": ["The moments are spins alone, and a site's is that within a sphere whose radius is about 0.4 of its atom's shortest bond.", "The values with spin–orbit coupling rest on a further run, with no atom moved and the spins started along c. All the others leave it out.", "Without a U, r²SCAN can turn an insulating oxide or halide with moments into a metal.", "The magnetic orders were compared without spin–orbit coupling, which is strong on Pt, and can change which is lowest.", "r²SCAN can give a metal moments that are too large, or that the real one lacks, and can choose the wrong order."], "caution": "Some of these results are doubtful; see the notes after them.", "structure": {"cell": {"a": 5.351, "c": 17.954}, "sites": [["K", "6c", 0, 0, 0.1444], ["Pt", "6c", 0, 0, 0.3343], ["O", "18f", 0.0029, 0.3851, 0.9396]], "relaxed_in": "r²SCAN", "starting_structure": "a calculated one from the Open Quantum Materials Database"}, "values": {"magnetic_order": "ferromagnetic", "kind_of_order_is_decided_in_this_method": false, "net_moment_μB_per_formula_unit": 1.0, "magnetisation_T": 0.16, "site_moments_μB": {"Pt": 0.32, "O": 0.18}, "spin_polarisation_at_fermi_level_percent": -56, "whole_band_gap_of_the_insulating_spin_eV": 2.26, "with_spin_orbit": {"sizes_of_spin_moments_μB": {"Pt": 0.3, "O": 0.16}, "net_spin_moment_μB_per_formula_unit": 0.93}, "without_it_on_the_same_k_points": {"sizes_of_spin_moments_μB": {"Pt": 0.32, "O": 0.18}, "net_spin_moment_μB_per_formula_unit": 1.0}, "list_of_orders": [{"order": "parallel spins", "energy_meV_per_magnetic_atom": 0}, {"order": "spins opposed in none of the Pt–Pt pairs at 3.09 Å, all at 5.95 Å and none at 6.18 Å", "energy_meV_per_magnetic_atom": 0.3}, {"order": "spins opposed in 1/3 of the Pt–Pt pairs at 3.09 Å, all at 5.95 Å and 2/3 at 6.18 Å", "energy_meV_per_magnetic_atom": 33}, {"order": "spins opposed in 1/3 of the Pt–Pt pairs at 3.09 Å, all at 5.95 Å and all at 6.18 Å", "energy_meV_per_magnetic_atom": 36}]}, "ground_state": {"method": "r²SCAN", "program": "dft", "energy_above_hull_meV_per_atom": 49}, "notes_on_the_results": {"notes": ["By their coarse meshes of k-points, the list's energies can be several meV off.", "The polarisation is averaged over about 0.1 eV, and is negative since it favours the minority spin.", "The magnetic order is undecided, since the lowest states are too close to rank with confidence. One of them has opposed spins and no net moment, and the values are for another.", "This is the lowest state found from ten collinear starts. The list's distances and energies, per Pt, are from rougher runs with fewer k-points, on the structure relaxed from parallel spins. With the full k-points, and relaxed only where that promised a gain, the best other state lies 0.3 meV per Pt higher. The list leaves out further states, from +36 up.", "The Pt ions lie on a symmetry axis and, by a rough count from the net moment, may have their d level partly filled, and no run started from a Jahn–Teller distortion that alternates from ion to ion. So r²SCAN could have missed a gap that needs such a distortion, or an order of the orbitals or charges.", "It is a half-metal, with its gap in the majority spin. The polarisation's average reaches an edge of that gap, so the polarisation isn't a half-metal's 100% in the other spin, and the crystal may only be near one.", "Spin–orbit coupling takes the ground state's density of states at the Fermi level from 0.07 to 0.32 per eV per atom."]}}